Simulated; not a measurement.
{"formula": "Tl2HfO3", "space_group": "P2_1/m", "property": "spin–orbit splittings at the band edges", "method": {"name": "r²SCAN with spin–orbit coupling", "program": "dft", "known_error": "In our tests on 11 semiconductors with no atom heavier than tellurium, r²SCAN's split-off energies were typically 5% under the measured ones (in Carrier and Wei, arXiv:cond-mat/0403409), while its gaps are usually too narrow, and its spin splittings have had only one test against measurement (Sakano et al., arXiv:1205.3005)."}, "notes": ["The bands, and so the gap, were made self-consistent with spin–orbit coupling, with no atom moved.", "The crystal has an inversion, which with time reversal keeps every level twofold, so no band's spins are split.", "Coordinates of k are in the reciprocal axes of the conventional cell.", "The remaining notes are on the crystal's structure and ground state.", "The gap in r²SCAN+rVV10 is typically 20 to 30% too narrow, by our tests.", "With spin–orbit coupling a gap in r²SCAN+rVV10 is usually too narrow, so it needn't be nearer the real one than the gap without."], "values": {"r²SCAN_gap_without_the_coupling_eV": 1.78, "r²SCAN_gap_with_the_coupling_eV": 1.63, "valence_top_at": "near k = (0, 0.19, 0.49)", "conduction_bottom_at": "near k = (0.49, 0.49, −0.51)", "valence_spin_splitting_meV": 0, "valence_spin_splitting_coefficient_α_eV_Å": 0, "conduction_spin_splitting_meV": 0, "conduction_spin_splitting_coefficient_α_eV_Å": 0}, "structure": {"cell": {"a": 7.393, "b": 3.277, "c": 8.861, "beta": 100.11}, "sites": [["Tl", "2e", 0.0188, 0.25, 0.3325], ["Tl", "2e", 0.2454, 0.25, -0.007], ["Hf", "2e", 0.5483, 0.25, 0.6677], ["O", "2e", 0.355, 0.25, 0.4639], ["O", "2e", 0.5319, 0.25, 0.2196], ["O", "2e", 0.8056, 0.25, 0.7964]], "relaxed_in": "r²SCAN+rVV10", "starting_structure": "a calculated one, made by putting other elements into a structure from the Materials Project or the Crystallography Open Database and relaxing it with the learned potential PET-OMat"}, "ground_state": {"method": "r²SCAN+rVV10", "program": "dft", "energy_above_hull_meV_per_atom": 61, "magnetic_order": "none"}, "notes_on_the_results": {"notes": ["Without the coupling, neither edge is a threefold level that lies clear of the other bands, so no split-off energy is given."]}, "run_times": {"this_property": ["r²SCAN single point, 2 runs (12 atoms): 6 s (48 k-points) and 19 s (180 k-points) on 4 vCPUs.", "r²SCAN single point with band energies, 6 runs (12 atoms, 48 k-points): from 6 s (bands at 15 k-points) to 42 s (bands at 110 k-points) on 4 vCPUs, summing to 1.8 min.", "r²SCAN+SOC single point with band energies (12 atoms, 48 k-points, with a search for the band edges over many further k-points): 31 s on 16 vCPUs (Intel Xeon).", "Together these used 17 vCPU-minutes."]}}